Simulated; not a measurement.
{"formula": "C13H8Cu2N3O4", "space_group": "Cc", "property": "electric field gradients and quadrupole couplings", "method": {"name": "r²SCAN+rVV10", "program": "dft", "known_error": "In our tests on 74 crystals, none a known magnet or with a U, 83 quadrupole couplings lay typically 10% from the measured ones, but small ones can be far off, and in four salts with nearly degenerate d orbitals Fe's Mössbauer splittings were mostly 1.6 to 3 times too large."}, "notes": ["The gradients are for atoms at rest. Vzz is the tensor's principal value of largest size. A coupling is the size of eQVzz/h, for the isotope's tabulated quadrupole moment Q (Stone, IAEA, INDC(NDS)-0833, 2021). A site's number counts its element's sites in the structure's order.", "The gradients are those of the magnetic state, whose order, uneven filling of the orbitals or slight distortion can give a site a gradient or an asymmetry that the structure's symmetry forbids. Where it makes a site's atoms differ, the largest is given. An NQR line leaves out the hyperfine field of that order, which would split it.", "Our tests had no ²H, and no ¹⁴N in a molecule. Where water or a CH₃, NH₃ or NH₄ group turns, a measured coupling is an average, and can be far smaller.", "The remaining notes are on the crystal's structure and ground state.", "r²SCAN binds monovalent Cu in oxides too weakly against divalent Cu and the metal, by about 0.1 eV for each Cu atom in our test against measurement. So it makes Cu₂O unstable against CuO and Cu, though the real one is stable.", "Without a U, the gap in r²SCAN+rVV10 of a compound with moments on an open d shell can be several times too narrow.", "r²SCAN+rVV10 can choose the wrong magnetic order, or give one to a crystal that really has none."], "caution": "Some of these results are doubtful; see the notes after them.", "structure": {"cell": {"a": 4.783, "b": 25.173, "c": 10.656, "beta": 95.97}, "sites": [["Cu", "4a", 0, 0.1131, 0], ["Cu", "4a", 0.0248, 0.131, 0.535], ["C", "4a", 0.046, 0.1895, 0.2112], ["C", "4a", 0.1079, 0.4353, 0.3077], ["C", "4a", 0.1103, 0.4763, 0.7248], ["C", "4a", 0.1331, 0.236, 0.2731], ["C", "4a", 0.1423, 0.3716, 0.0112], ["C", "4a", 0.3355, 0.2675, 0.225], ["C", "4a", 0.351, 0.2034, 0.0601], ["C", "4a", 0.3547, 0.4671, 0.8041], ["C", "4a", 0.4343, 0.3188, 0.2868], ["C", "4a", 0.4485, 0.2501, 0.1169], ["C", "4a", 0.4621, 0.4929, 0.3837], ["C", "4a", 0.4847, 0.026, 0.7279], ["C", "4a", 0.4878, 0.067, 0.1388], ["O", "4a", 0.1093, 0.1536, 0.7368], ["O", "4a", 0.1387, 0.3951, 0.6139], ["O", "4a", 0.2301, 0.0606, 0.0981], ["O", "4a", 0.3297, 0.33, 0.3887], ["N", "4a", 0.1516, 0.174, 0.106], ["N", "4a", 0.3432, 0.4446, 0.3847], ["N", "4a", 0.3976, 0.1276, 0.507], ["H", "4a", 0.016, 0.3961, 0.3109], ["H", "4a", 0.0405, 0.2477, 0.3571], ["H", "4a", 0.1146, 0.2276, 0.579], ["H", "4a", 0.1486, 0.0012, 0.9486], ["H", "4a", 0.2931, 0.035, 0.6684], ["H", "4a", 0.437, 0.1881, 0.9773], ["H", "4a", 0.3853, 0.3357, 0.744], ["H", "4a", 0.4602, 0.4291, 0.8044]], "relaxed_in": "r²SCAN+rVV10", "starting_structure": "a measured one from the Crystallography Open Database"}, "values": {"sites": {"Cu1": {"Vzz_1e21_V_per_m2": -10.7, "asymmetry": 0.23, "Vzz_axis": "at 86° to its shortest bond (to O)", "isotope": "63Cu", "quadrupole_coupling_size_MHz": 57.2, "highest_NQR_line_MHz": 28.8}, "Cu2": {"Vzz_1e21_V_per_m2": -13.1, "asymmetry": 0.87, "Vzz_axis": "along a (along its bonds to C and N)", "isotope": "63Cu", "quadrupole_coupling_size_MHz": 69.6, "highest_NQR_line_MHz": 39.0}, "C1": {"Vzz_1e21_V_per_m2": 3.11, "asymmetry": 0.88}, "C2": {"Vzz_1e21_V_per_m2": 3.13, "asymmetry": 0.98}, "C3": {"Vzz_1e21_V_per_m2": 3.34, "asymmetry": 0.31}, "C4": {"Vzz_1e21_V_per_m2": 3.1, "asymmetry": 0.01}, "C5": {"Vzz_1e21_V_per_m2": -6.08, "asymmetry": 0.06}, "C6": {"Vzz_1e21_V_per_m2": 3.35, "asymmetry": 0.31}, "C7": {"Vzz_1e21_V_per_m2": 3.1, "asymmetry": 0.93}, "C8": {"Vzz_1e21_V_per_m2": 3.35, "asymmetry": 0.06}, "C9": {"Vzz_1e21_V_per_m2": 3.38, "asymmetry": 0.31}, "C10": {"Vzz_1e21_V_per_m2": 3.07, "asymmetry": 0.06}, "C11": {"Vzz_1e21_V_per_m2": 2.98, "asymmetry": 0.97}, "C12": {"Vzz_1e21_V_per_m2": 3.21, "asymmetry": 0.03}, "C13": {"Vzz_1e21_V_per_m2": 3.44, "asymmetry": 0.34}, "O1": {"Vzz_1e21_V_per_m2": -13.9, "asymmetry": 0.34, "isotope": "17O", "quadrupole_coupling_size_MHz": 8.59, "highest_NQR_line_MHz": 2.52}, "O2": {"Vzz_1e21_V_per_m2": -14.5, "asymmetry": 0.37, "isotope": "17O", "quadrupole_coupling_size_MHz": 8.98, "highest_NQR_line_MHz": 2.63}, "O3": {"Vzz_1e21_V_per_m2": 10.2, "asymmetry": 0.94, "isotope": "17O", "quadrupole_coupling_size_MHz": 6.33, "highest_NQR_line_MHz": 1.69}, "O4": {"Vzz_1e21_V_per_m2": 10.1, "asymmetry": 0.93, "isotope": "17O", "quadrupole_coupling_size_MHz": 6.25, "highest_NQR_line_MHz": 1.67}, "N1": {"Vzz_1e21_V_per_m2": -5.94, "asymmetry": 0.19, "isotope": "14N", "quadrupole_coupling_size_MHz": 2.94, "highest_NQR_line_MHz": 2.34}, "N2": {"Vzz_1e21_V_per_m2": -5.78, "asymmetry": 0.2, "isotope": "14N", "quadrupole_coupling_size_MHz": 2.86, "highest_NQR_line_MHz": 2.28}, "N3": {"Vzz_1e21_V_per_m2": -5.05, "asymmetry": 0.13, "isotope": "14N", "quadrupole_coupling_size_MHz": 2.49, "highest_NQR_line_MHz": 1.95}, "H1": {"Vzz_1e21_V_per_m2": 2.73, "asymmetry": 0.06, "isotope": "2H", "quadrupole_coupling_size_MHz": 0.188, "highest_NQR_line_MHz": 0.144}, "H2": {"Vzz_1e21_V_per_m2": 2.95, "asymmetry": 0.04, "isotope": "2H", "quadrupole_coupling_size_MHz": 0.204, "highest_NQR_line_MHz": 0.155}, "H3": {"Vzz_1e21_V_per_m2": 2.82, "asymmetry": 0.04, "isotope": "2H", "quadrupole_coupling_size_MHz": 0.195, "highest_NQR_line_MHz": 0.148}, "H4": {"Vzz_1e21_V_per_m2": 2.83, "asymmetry": 0.06, "isotope": "2H", "quadrupole_coupling_size_MHz": 0.196, "highest_NQR_line_MHz": 0.15}, "H5": {"Vzz_1e21_V_per_m2": 2.89, "asymmetry": 0.04, "isotope": "2H", "quadrupole_coupling_size_MHz": 0.199, "highest_NQR_line_MHz": 0.152}, "H6": {"Vzz_1e21_V_per_m2": 2.71, "asymmetry": 0.09, "isotope": "2H", "quadrupole_coupling_size_MHz": 0.187, "highest_NQR_line_MHz": 0.145}, "H7": {"Vzz_1e21_V_per_m2": 2.76, "asymmetry": 0.06, "isotope": "2H", "quadrupole_coupling_size_MHz": 0.191, "highest_NQR_line_MHz": 0.146}, "H8": {"Vzz_1e21_V_per_m2": 2.89, "asymmetry": 0.05, "isotope": "2H", "quadrupole_coupling_size_MHz": 0.2, "highest_NQR_line_MHz": 0.152}}}, "ground_state": {"method": "r²SCAN+rVV10", "program": "dft", "energy_above_hull_meV_per_atom": 252, "magnetic_order": "antiferromagnetic", "kind_of_order_is_decided_in_this_method": false}, "notes_on_the_results": {"notes": ["By Löwdin's projections, Cu1's d orbitals hold 9.30 electrons, and dxy + dx²−y² − (dxz + dyz)/2 − dz² is −0.58, with z along the axis of Vzz; Cu2's d orbitals hold 9.65 electrons, and dxy + dx²−y² − (dxz + dyz)/2 − dz² is +0.22, with z along the axis of Vzz. These counts move charge from anions to cations, so they compare only between sites with like neighbours, and to about 0.03 electron. A positive imbalance makes Vzz more positive, but uneven p orbitals, which aren't counted, often outweigh it.", "Where the asymmetry is near 1, Vzz's sign and axis say little.", "The remaining notes are on the crystal's structure and ground state.", "The magnetic order is undecided, since the lowest states are too close to rank with confidence."]}, "run_times": {"this_property": ["r²SCAN+rVV10 single point with electric field gradients (60 atoms, 81 k-points, spin-polarised): 4.0 min on 16 vCPUs (AMD EPYC).", "r²SCAN+rVV10 single point (60 atoms, 81 k-points, spin-polarised): 4.5 min on 16 vCPUs (AMD EPYC).", "Together these used 2.3 vCPU-hours."]}}